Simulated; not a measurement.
{"formula": "LiPb2InO6", "space_group": "R3", "property": "electric field gradients and quadrupole couplings", "method": {"name": "r²SCAN", "program": "dft", "known_error": "In our tests on 74 crystals, 83 quadrupole couplings of various elements lay typically 10% from the measured ones, and within 25% four times in five, though small ones can be far off."}, "notes": ["The gradients are for atoms at rest. Vzz is the tensor's principal value of largest size. A coupling is the size of eQVzz/h, for the isotope's tabulated quadrupole moment Q (Stone, IAEA, INDC(NDS)-0833, 2021). A site's number counts its element's sites in the structure's order.", "Spin–orbit coupling is left out, which can move the gradients at and beside Pb and In. In our tests it moved some heavy elements' by next to nothing, and Bi's in Bi₂Se₃ by over half.", "We haven't compared a gradient at Pb1 and Pb2 with measurement, so the known error doesn't cover it.", "The remaining notes are on the crystal's structure and ground state.", "The gap of an oxide of Zn, Cd, In or tetravalent Sn in r²SCAN is often half the real one."], "caution": "Some of these results are doubtful; see the notes after them.", "structure": {"cell": {"a": 5.512, "c": 14.606}, "sites": [["Li", "3a", 0, 0, 0], ["Pb", "3a", 0, 0, 0.2182], ["Pb", "3a", 0, 0, 0.7169], ["In", "3a", 0, 0, 0.5046], ["O", "9b", 0.002, 0.2965, 0.6102], ["O", "9b", 0.0018, 0.7018, 0.1117]], "relaxed_in": "r²SCAN", "starting_structure": "a calculated one from the Alexandria database"}, "values": {"sites": {"Li": {"Vzz_1e21_V_per_m2": 0.056, "asymmetry": 0.0, "isotope": "7Li", "quadrupole_coupling_size_MHz": 0.054, "highest_NQR_line_MHz": 0.027}, "Pb1": {"Vzz_1e21_V_per_m2": 13.5, "asymmetry": 0.0}, "Pb2": {"Vzz_1e21_V_per_m2": 6.17, "asymmetry": 0.0}, "In": {"Vzz_1e21_V_per_m2": 4.78, "asymmetry": 0.0, "Vzz_axis": "along c", "isotope": "115In", "quadrupole_coupling_size_MHz": 89.3, "highest_NQR_line_MHz": 14.9}, "O1": {"Vzz_1e21_V_per_m2": 8.91, "asymmetry": 0.28, "isotope": "17O", "quadrupole_coupling_size_MHz": 5.51, "highest_NQR_line_MHz": 1.63}, "O2": {"Vzz_1e21_V_per_m2": -8.45, "asymmetry": 0.96, "isotope": "17O", "quadrupole_coupling_size_MHz": 5.23, "highest_NQR_line_MHz": 1.39}}}, "ground_state": {"method": "r²SCAN", "program": "dft", "energy_above_hull_meV_per_atom": 10, "magnetic_order": "none"}, "notes_on_the_results": {"notes": ["By Löwdin's projections, In's p orbital along the axis of Vzz holds 0.39 electrons, and the two across it 0.40 each on average. These counts move charge from anions to cations, so they compare only between sites with like neighbours, and to about 0.03 electron. In our tests an imbalance of under 0.2 electron followed the gradient poorly.", "Where the asymmetry is near 1, Vzz's sign and axis say little."]}, "run_times": {"this_property": ["r²SCAN single point with electric field gradients (10 atoms, 7×7×7 k-mesh): 11 s on 4 vCPUs (Intel Xeon).", "r²SCAN single point (10 atoms, 7×7×7 k-mesh): 25 s on 4 vCPUs (Intel Xeon).", "Together these used 2.4 vCPU-minutes."]}}